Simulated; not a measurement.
{"formula": "Y5Mo2O12", "space_group": "C2", "property": "a calculation that gave no result", "of": {"calculation": "a search for hops corrected by DFT", "settings": {"ion": "O", "by": "interstitial", "directions": 3}}, "method": {"name": "a search for hops corrected by DFT, for the crystal as relaxed in r²SCAN+U (U = 2.7 eV on Mo)", "program": "UPET 0.3.1, and the DFT code"}, "notes": ["The remaining notes are on the crystal's structure and ground state.", "The gap in r²SCAN+U may be too narrow, but a U on Mo or W can also open a gap in a crystal that is really a metal.", "r²SCAN+U can choose the wrong magnetic order, or give one to a crystal that really has none.", "With a U, an order of the d orbitals can distort a crystal far more than it really does."], "caution": "Some of these results are doubtful; see the notes after them.", "structure": {"cell": {"a": 12.268, "b": 5.753, "c": 7.484, "beta": 107.96}, "sites": [["Y", "2a", 0, 0, 0], ["Y", "4c", 0.1864, 0.5042, 0.3231], ["Y", "4c", 0.1949, 0.4998, 0.861], ["Mo", "2b", 0, 0.2381, 0.5], ["Mo", "2b", 0, 0.7938, 0.5], ["O", "4c", 0.0003, 0.0137, 0.2972], ["O", "4c", 0.0004, 0.5124, 0.6831], ["O", "4c", 0.1535, 0.7502, 0.0728], ["O", "4c", 0.1562, 0.2539, 0.0774], ["O", "4c", 0.1589, 0.7503, 0.5816], ["O", "4c", 0.1684, 0.2654, 0.5835]], "relaxed_in": "r²SCAN+U (U = 2.7 eV on Mo)", "starting_structure": "a measured one from the Crystallography Open Database"}, "ground_state": {"method": "r²SCAN+U", "program": "dft", "energy_above_hull_meV_per_atom": 0, "magnetic_order": "ferromagnetic"}, "notes_on_the_results": {"notes": ["Those differ slightly, which adds to the error of any difference between the runs, and can by itself fail a check.", "No barrier is given for interstitial O in all three directions, since DFT didn't settle the saddle in 10 steps from the learned potential's structure. The search ran in the learned potential PET-OMat, in a supercell of 76 atoms that repeats every 9.4 Å, with the crystal's lattice held. The interstitial is made by adding O²⁻, against a uniform background charge. As the potential relaxes it in this supercell, without DFT, the interstitial can rest in several forms. Form A is a pair of O atoms 2.26 Å apart that share one O1 site. Form B, which is 0.15 eV higher, is a pair of O atoms 2.40 Å apart that share one O1 site. Form C, which is 0.16 eV higher, is a pair of O atoms 2.38 Å apart that share one O6 site. Form D, which is 0.16 eV higher, is spread out, with 3 O atoms off their sites in place of 2, whose sites span 2.88 Å. Form E, which is 0.19 eV higher, is a pair of O atoms 2.38 Å apart that share one O1 site. Energies are counted from the interstitial's lowest form, and the potential's values, in the same supercell, are in brackets. Those values, all of the potential's other figures below and the lengths of the hops come from structures that the potential relaxed and DFT didn't. The interstitial's hops calculated in r²SCAN+U are one from form A to form B, in which 4 atoms move together, by 2.80, 2.25, 1.06 and 1.01 Å, with its saddle at 1.61 eV (1.55); one from form A to form B, in which 4 atoms move together, by 2.79, 2.19, 1.06 and 1.01 Å, at 2.04 eV (1.39). DFT's steps broke off before they had settled the saddle at 2.04 eV, so that energy is only the last step's, and is no result. The potential's own energies, on structures that it relaxed and DFT didn't, give 1.55 eV in this supercell. DFT has no energy for the saddle that limits the path, so none of its figures counts as a value. In the supercell the potential has 1.48 eV for the saddle that limits its own easiest path, and on the same structures, with no atom moved, a second potential, MACE-MPA-0, has 1.24 eV.", "The remaining notes are on the crystal's structure and ground state.", "The crystal's relaxation began in space group C2/m with 19 atoms in the primitive cell, and didn't keep that symmetry."]}, "run_times": {"this_calculation": ["The learned potential PET-OMat, relaxations and nudged elastic bands for an interstitial's hops, then single points of the smaller cell in MACE-MPA-0 (77 atoms, at least 65 paths, minima and saddles relaxed again with 305 atoms): 3.6 h on 16 vCPUs (AMD EPYC).", "The learned potential PET-OMat, finite-difference Hessian to precondition DFT's steps, 3 runs (77 atoms): 40 to 47 s each on 4 vCPUs (Intel Xeon), summing to 2.2 min.", "r²SCAN+U single point, 20 runs (77 atoms, 1 k-point, spin-polarised, charged cell): 52 s to 4.7 min each on 4 vCPUs (AMD EPYC), summing to 36 min.", "r²SCAN+U single point, 7 runs (77 atoms, 1 k-point, spin-polarised, charged cell): 2.9 to 4.9 min each on 4 vCPUs (AMD EPYC), summing to 29 min.", "Together these used 61 vCPU-hours."]}}